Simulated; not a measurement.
{"formula": "La2Y2In", "space_group": "R-3m", "property": "Bader charges", "method": {"name": "r²SCAN, with Bader's analysis of the density", "program": "our DFT code", "known_error": "In our tests on over 100 crystals, our DFT code's and VASP's mean charges of an element differed by 0.01 e in the median, and by about 0.3 e at most, in perchlorates, where our DFT code's match a calculation with all the electrons."}, "notes": ["A Bader charge is not an oxidation state: in a salt it's usually smaller, and in an alloy it also counts how the atoms share the space.", "Our own script averages the atoms' charges, and gives any maximum of the density on a bond between two like atoms of a non-metal or metalloid to those atoms.", "Electrons between the atoms, as in an electride, count as an atom's unless the density has a maximum there."], "structure": {"cell": {"a": 5.675, "c": 17.964}, "sites": [["La", "6c", 0, 0, 0.3951], ["Y", "6c", 0, 0, 0.1796], ["In", "3a", 0, 0, 0]], "relaxed_in": "r²SCAN", "starting_structure": "a calculated one from the Alexandria database"}, "values": {"mean_charges_e": {"La": 0.81, "Y": 0.22, "In": -2.05}, "mean_basin_volumes_Å3": {"La": 30.6, "Y": 30.4, "In": 44.9}}, "ground_state": {"method": "r²SCAN", "program": "our DFT code", "energy_above_hull_meV_per_atom": 84, "magnetic_order": "none"}, "run_times": {"this_property": ["Our DFT code, r²SCAN single point with Bader charges (5 atoms, 675 k-points): 10 s on 4 vCPUs (AMD EPYC)."]}}